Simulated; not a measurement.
{"material": "amorphous Hf₀.₉Tb₀.₁O₁.₉₅ on monolayer WSe₂", "family": "amorphous insulators on monolayer channels", "design": {"channel": "WSe2", "host": "Hf", "guest": "Tb", "share": 0.1, "nitrogen": 0}, "what": "one periodic stack of amorphous Hf₀.₉Tb₀.₁O₁.₉₅ and monolayer WSe₂, with two interfaces", "formula": "Hf36Tb4W12H8O82Se24", "method": "A stack is periodic, with one perfect trigonal prismatic sheet of 12 formula units between the two faces of a film of the insulator. The film was melted and quenched alone by the learned potential PET-MAD, with every mass set to 25 u, and four hydrogens on each face, which extra anions balance (two H₂O in an oxide). Restraints kept it within 21 Å, the anions apart, and each hydrogen on an anion near its face. That potential, with D3's dispersion, laid the sheet on the film and set the stack's height. Then r²SCAN+rVV10 relaxed its atoms for up to about eight steps at Γ, and r²SCAN at one other k-point lined up the sheet and the film's middle by the potentials at their atoms. The insulator's edges are medians over 6 cells of the glass alone, which PET-MAD quenched and r²SCAN relaxed. They are from PBE0 with 1/ε∞ of exact exchange, in one snapshot of PET-MAD's zero-point and 300 K vibrations. The sheet is cut from the 2H crystal, as r²SCAN+rVV10 relaxes that. Its edges are the free sheet's in HSE06, each moved as spin–orbit coupling moves r²SCAN's. The code is our DFT code, but for the crystal, the spin–orbit shifts and the glass's ε∞, which are VASP's.", "check_against_measurements": {"summary": "This method failed its check, against 20 barriers for holes by photoemission on MoS₂ and WS₂ of one or more layers. A change of insulator was 1.31 eV off (root mean square), where 0.5 was allowed and predicting no change gives 1.28. The values were 1.0 eV off, and the worst, one each of TiO₂ and ZnO, 2.5 eV. Three changes of channel on silica were 0.95 eV off, against 0.57. Six conduction edges by internal photoemission were from 0.4 eV too low to 1.4 eV too high. These figures are from before hydrogen was tethered to the anions in the melt. The channel's gap, which the barrier for electrons subtracts, is unchecked, as are the density, the permittivity and the bonds.", "properties": {}}, "known_limit": "Where our DFT code holds a lanthanide's 4f shell in the core, it uses pslibrary's PAW files with an added f projector. That projector was set by agreement with VASP, so a repeat in VASP isn't wholly independent.", "caveats": ["The barriers rest on the dipoles of the film's faces, which the potential and the assumed amount of hydrogen set, and the standard errors leave that out. The potential feels no long-range field, and nothing keeps a film unpolarised. So a stack's barriers are for the film's middle, between faces whose own can differ by 2 eV. An insulator that is grown on a sheet may meet it quite differently, and its screening of the sheet's gap isn't included.", "A stack has a gap if r²SCAN gives it over 0.3 eV at its one k-point. The others are averaged in, and the mean is unsound if they are the majority.", "The learned potential treated Tb as Y. DFT has Tb with its 4f shell in the core, so the edges leave out any 4f levels.", "By our own rule, a cell is partly crystallised if its cations' strongest Bragg peak is over half a perfect crystal's. Glassy ones have 0.15 to 0.4 of it, and some lie between.", "The hybrid's gaps of these glasses can miss those of real films by about 2 eV either way. Silica's is 9.9 eV against a measured 8.9 (Afanas'ev and Stesmans, 2000).", "The quick quench leaves defects in some films, such as molecules of water, or silicon with under four anions."], "this_stack": {"electron_barrier_ev": 1.723, "hole_barrier_ev": 2.505, "r2scan_gap_at_one_k_point_ev": 2.263}, "mean_of_all_stacks": {"electron_barrier_ev": 1.515, "hole_barrier_ev": 2.712, "percent_with_a_gap": 100.0}, "partly_crystallised": false, "strongest_bragg_peak_of_the_cations": 0.322, "closest_pair_across_without_hydrogen": {"atoms": "Se–O", "angstrom": 2.93}, "hydrogens_on_no_anion": 0, "oxygens_with_two_or_more_hydrogens": 0, "quench_ps": 13.8, "structure_from_learned_potential": {"lattice_angstrom": [[11.424, 0.0, 0.0], [-5.712, 9.894, 0.0], [0.0, 0.0, 23.937]], "sites_fractional": [["W", 0.1707, 0.6836, 0.0576], ["Se", 0.8374, 0.3486, 0.9896], ["Se", 0.8387, 0.3519, 0.1269], ["W", 0.3372, 0.0163, 0.058], ["Se", 0.004, 0.6827, 0.9876], ["Se", 0.0038, 0.6831, 0.1271], ["W", 0.1703, 0.1838, 0.0575], ["Se", 0.8358, 0.8499, 0.9886], ["Se", 0.8367, 0.8492, 0.1271], ["W", 0.3365, 0.5146, 0.0579], ["Se", 0.003, 0.1825, 0.9881], ["Se", 0.004, 0.1831, 0.1274], ["W", 0.503, 0.8501, 0.0587], ["Se", 0.1708, 0.5162, 0.9881], ["Se", 0.1713, 0.517, 0.1263], ["W", 0.5029, 0.3491, 0.0576], ["Se", 0.1704, 0.0162, 0.9882], ["Se", 0.1689, 0.0159, 0.1259], ["W", 0.6703, 0.6821, 0.0579], ["Se", 0.337, 0.3492, 0.9878], ["Se", 0.3366, 0.3488, 0.1274], ["W", 0.8371, 0.017, 0.0582], ["Se", 0.5025, 0.6821, 0.9898], ["Se", 0.5035, 0.6821, 0.1275], ["W", 0.6693, 0.1838, 0.0591], ["Se", 0.3384, 0.8503, 0.9884], ["Se", 0.3362, 0.8494, 0.1278], ["W", 0.8374, 0.5174, 0.0576], ["Se", 0.5039, 0.1824, 0.9887], ["Se", 0.5022, 0.1837, 0.1278], ["W", 0.0028, 0.8486, 0.0573], ["Se", 0.6702, 0.5157, 0.9878], ["Se", 0.67, 0.5157, 0.1272], ["W", 0.0052, 0.3496, 0.0579], ["Se", 0.6699, 0.0189, 0.9904], ["Se", 0.6702, 0.0166, 0.1281], ["O", 0.0614, 0.8375, 0.7642], ["O", 0.1095, 0.1435, 0.7855], ["O", 0.6565, 0.5582, 0.7589], ["O", 0.44, 0.9438, 0.3528], ["O", 0.5925, 0.4445, 0.3513], ["Hf", 0.5251, 0.1012, 0.6038], ["Hf", 0.3114, 0.9658, 0.5022], ["Hf", 0.3309, 0.9891, 0.3016], ["O", 0.1417, 0.6918, 0.4008], ["Tb", 0.2705, 0.1718, 0.6264], ["O", 0.1836, 0.0344, 0.2606], ["Hf", 0.0171, 0.2615, 0.8104], ["O", 0.6262, 0.2297, 0.3692], ["O", 0.2503, 0.254, 0.5454], ["O", 0.6767, 0.0342, 0.739], ["Hf", 0.688, 0.9628, 0.8228], ["O", 0.3955, 0.4027, 0.4565], ["O", 0.9089, 0.0348, 0.68], ["Hf", 0.0701, 0.4357, 0.6818], ["O", 0.3961, 0.1357, 0.5518], ["O", 0.3863, 0.3607, 0.7112], ["O", 0.0081, 0.5364, 0.7387], ["O", 0.8845, 0.945, 0.4648], ["Hf", 0.443, 0.6363, 0.5084], ["O", 0.0513, 0.5582, 0.6258], ["O", 0.3505, 0.1095, 0.7752], ["O", 0.1231, 0.0125, 0.6829], ["O", 0.385, 0.9174, 0.5795], ["Tb", 0.079, 0.3357, 0.5506], ["O", 0.4798, 0.0255, 0.4631], ["O", 0.911, 0.7317, 0.6062], ["O", 0.1797, 0.7919, 0.2803], ["O", 0.471, 0.3752, 0.8406], ["O", 0.0017, 0.4082, 0.8474], ["Hf", 0.3736, 0.7238, 0.7583], ["Hf", 0.9417, 0.9241, 0.6176], ["O", 0.8768, 0.7025, 0.5025], ["O", 0.6795, 0.2212, 0.5454], ["O", 0.8536, 0.797, 0.6959], ["Hf", 0.6654, 0.4383, 0.825], ["Hf", 0.7727, 0.4555, 0.3646], ["Hf", 0.9805, 0.961, 0.7484], ["O", 0.8543, 0.6446, 0.393], ["Hf", 0.3271, 0.2731, 0.7862], ["O", 0.5819, 0.0729, 0.8268], ["O", 0.6763, 0.8113, 0.3974], ["O", 0.9613, 0.4468, 0.5277], ["O", 0.8117, 0.4016, 0.4367], ["O", 0.7884, 0.2316, 0.2543], ["Hf", 0.1479, 0.1479, 0.3202], ["O", 0.8409, 0.189, 0.3532], ["O", 0.6293, 0.6417, 0.4903], ["O", 0.6851, 0.3063, 0.8749], ["O", 0.1924, 0.3813, 0.6336], ["O", 0.9455, 0.0929, 0.5611], ["O", 0.1064, 0.4985, 0.2519], ["O", 0.0875, 0.2473, 0.4626], ["Tb", 0.9573, 0.6681, 0.6855], ["O", 0.2334, 0.5039, 0.5012], ["Hf", 0.2271, 0.7285, 0.5947], ["Hf", 0.4409, 0.3065, 0.3917], ["O", 0.9135, 0.2965, 0.6249], ["O", 0.5283, 0.2836, 0.4617], ["O", 0.3978, 0.0805, 0.6711], ["O", 0.5538, 0.8333, 0.5114], ["Hf", 0.4868, 0.7939, 0.3694], ["Hf", 0.5981, 0.416, 0.6867], ["O", 0.2727, 0.3169, 0.3633], ["O", 0.7539, 0.0879, 0.4606], ["O", 0.6614, 0.9508, 0.3287], ["Hf", 0.1531, 0.6223, 0.3298], ["O", 0.1819, 0.7977, 0.6649], ["Tb", 0.993, 0.6112, 0.467], ["Hf", 0.8218, 0.3967, 0.584], ["Hf", 0.7293, 0.6408, 0.5655], ["O", 0.611, 0.5884, 0.6553], ["Hf", 0.6643, 0.7239, 0.7311], ["Hf", 0.7336, 0.9768, 0.5345], ["O", 0.6397, 0.8666, 0.8948], ["O", 0.985, 0.0312, 0.3609], ["O", 0.8645, 0.1137, 0.8465], ["O", 0.3992, 0.6365, 0.4239], ["Hf", 0.0851, 0.0826, 0.4993], ["Hf", 0.6562, 0.2031, 0.4572], ["O", 0.35, 0.6824, 0.3163], ["O", 0.1138, 0.4363, 0.364], ["O", 0.1097, 0.995, 0.5713], ["O", 0.2023, 0.0282, 0.4604], ["Hf", 0.7857, 0.7421, 0.4398], ["O", 0.7836, 0.4747, 0.6567], ["Hf", 0.7972, 0.1244, 0.6722], ["O", 0.4934, 0.0826, 0.258], ["O", 0.2342, 0.6847, 0.8164], ["Hf", 0.2319, 0.422, 0.4251], ["O", 0.4933, 0.3163, 0.6189], ["O", 0.3966, 0.9042, 0.7421], ["Hf", 0.9774, 0.3266, 0.3], ["O", 0.6712, 0.0249, 0.606], ["Hf", 0.0321, 0.5783, 0.818], ["O", 0.7982, 0.8837, 0.7845], ["O", 0.229, 0.3745, 0.8241], ["O", 0.9579, 0.2707, 0.7328], ["O", 0.3225, 0.1273, 0.3484], ["O", 0.6548, 0.1977, 0.6709], ["O", 0.6873, 0.4531, 0.5489], ["O", 0.6165, 0.3147, 0.7583], ["O", 0.5422, 0.7574, 0.795], ["Hf", 0.8171, 0.0175, 0.3922], ["Hf", 0.3964, 0.5438, 0.6461], ["Hf", 0.5432, 0.1111, 0.7442], ["O", 0.4719, 0.5176, 0.5677], ["O", 0.7594, 0.8361, 0.578], ["O", 0.5033, 0.7177, 0.6916], ["Hf", 0.2412, 0.9417, 0.7232], ["O", 0.1737, 0.7625, 0.5204], ["Hf", 0.6393, 0.1083, 0.3126], ["O", 0.8615, 0.5764, 0.8371], ["O", 0.9303, 0.4859, 0.3176], ["O", 0.0743, 0.2345, 0.2732], ["O", 0.3524, 0.653, 0.5915], ["Hf", 0.4627, 0.3441, 0.5296], ["O", 0.26, 0.5563, 0.7106], ["H", 0.1052, 0.7823, 0.2581], ["H", 0.183, 0.5006, 0.2341], ["H", 0.7722, 0.2594, 0.2183], ["H", 0.1576, 0.0237, 0.2216], ["H", 0.5717, 0.7732, 0.8913], ["H", 0.6103, 0.1507, 0.8529], ["H", 0.7762, 0.3268, 0.8828], ["H", 0.274, 0.4577, 0.8448]]}, "structure_after_r2scan": {"lattice_angstrom": [[11.424, 0.0, 0.0], [-5.712, 9.894, 0.0], [0.0, 0.0, 23.937]], "sites_fractional": [["W", 0.1405, 0.8026, 0.0639], ["Se", 0.8076, 0.47, 0.9941], ["Se", 0.8069, 0.4677, 0.1338], ["W", 0.3076, 0.1358, 0.0638], ["Se", 0.9735, 0.8027, 0.9946], ["Se", 0.9743, 0.8022, 0.1343], ["W", 0.1405, 0.3021, 0.0638], ["Se", 0.8083, 0.9683, 0.9946], ["Se", 0.8074, 0.9692, 0.1346], ["W", 0.3067, 0.6354, 0.0646], ["Se", 0.9738, 0.3017, 0.9937], ["Se", 0.9741, 0.302, 0.1332], ["W", 0.4728, 0.9674, 0.0642], ["Se", 0.1406, 0.6359, 0.9941], ["Se", 0.1393, 0.6356, 0.1337], ["W", 0.4741, 0.4683, 0.0639], ["Se", 0.14, 0.1349, 0.9942], ["Se", 0.1419, 0.137, 0.1338], ["W", 0.6407, 0.8028, 0.0644], ["Se", 0.3074, 0.4693, 0.9942], ["Se", 0.3074, 0.4681, 0.1337], ["W", 0.8082, 0.1348, 0.0638], ["Se", 0.4726, 0.8011, 0.9951], ["Se", 0.4735, 0.802, 0.1346], ["W", 0.6406, 0.3023, 0.0633], ["Se", 0.3073, 0.9687, 0.994], ["Se", 0.3072, 0.9691, 0.1337], ["W", 0.8074, 0.6355, 0.0645], ["Se", 0.474, 0.3021, 0.9936], ["Se", 0.4744, 0.3018, 0.1336], ["W", 0.9743, 0.9694, 0.0648], ["Se", 0.641, 0.636, 0.9945], ["Se", 0.6402, 0.6352, 0.1339], ["W", 0.9737, 0.4686, 0.0637], ["Se", 0.64, 0.1333, 0.9941], ["Se", 0.6405, 0.1355, 0.1324], ["O", 0.0717, 0.8052, 0.7614], ["O", 0.1188, 0.1109, 0.7817], ["O", 0.6668, 0.5276, 0.757], ["O", 0.4414, 0.9098, 0.3498], ["O", 0.5981, 0.4101, 0.3505], ["Hf", 0.5329, 0.0683, 0.6024], ["Hf", 0.3172, 0.9376, 0.5017], ["Hf", 0.3315, 0.9521, 0.2972], ["O", 0.1551, 0.6614, 0.3972], ["Tb", 0.2793, 0.1493, 0.6267], ["O", 0.1707, 0.9829, 0.2621], ["Hf", 0.0283, 0.2289, 0.809], ["O", 0.6307, 0.1953, 0.3687], ["O", 0.2578, 0.2229, 0.543], ["O", 0.6879, 0.0017, 0.7378], ["Hf", 0.6997, 0.9332, 0.8219], ["O", 0.4037, 0.3716, 0.4547], ["O", 0.9175, 0.0014, 0.6775], ["Hf", 0.081, 0.4033, 0.6804], ["O", 0.4064, 0.107, 0.5511], ["O", 0.3948, 0.3229, 0.711], ["O", 0.0192, 0.5025, 0.7366], ["O", 0.8912, 0.9138, 0.4641], ["Hf", 0.4514, 0.6034, 0.5061], ["O", 0.0622, 0.5247, 0.6238], ["O", 0.3613, 0.0751, 0.7741], ["O", 0.1299, 0.9759, 0.6795], ["O", 0.3923, 0.8854, 0.5784], ["Tb", 0.0891, 0.3049, 0.5496], ["O", 0.4845, 0.9926, 0.4622], ["O", 0.921, 0.699, 0.6038], ["O", 0.1921, 0.7507, 0.274], ["O", 0.4834, 0.3434, 0.8386], ["O", 0.0159, 0.3793, 0.844], ["Hf", 0.3855, 0.6939, 0.7563], ["Hf", 0.9547, 0.8926, 0.6151], ["O", 0.8863, 0.6734, 0.5001], ["O", 0.6877, 0.1893, 0.5441], ["O", 0.8627, 0.7647, 0.6937], ["Hf", 0.6769, 0.4064, 0.8226], ["Hf", 0.7796, 0.4229, 0.3628], ["Hf", 0.9898, 0.9274, 0.7463], ["O", 0.8616, 0.6112, 0.3914], ["Hf", 0.3365, 0.2369, 0.7859], ["O", 0.5949, 0.0445, 0.8251], ["O", 0.6829, 0.7799, 0.3967], ["O", 0.9697, 0.4163, 0.5259], ["O", 0.8178, 0.3692, 0.4349], ["O", 0.7878, 0.2012, 0.2541], ["Hf", 0.1525, 0.1147, 0.318], ["O", 0.8445, 0.1555, 0.3512], ["O", 0.6384, 0.6083, 0.4881], ["O", 0.6991, 0.2761, 0.8727], ["O", 0.2055, 0.3472, 0.6327], ["O", 0.9565, 0.0608, 0.5597], ["O", 0.1159, 0.4627, 0.2492], ["O", 0.0943, 0.2169, 0.461], ["Tb", 0.9671, 0.6361, 0.6842], ["O", 0.2416, 0.4732, 0.4992], ["Hf", 0.2347, 0.6962, 0.592], ["Hf", 0.4462, 0.2704, 0.3899], ["O", 0.9227, 0.2645, 0.6233], ["O", 0.5348, 0.2507, 0.4603], ["O", 0.4061, 0.0521, 0.6689], ["O", 0.5633, 0.8003, 0.5095], ["Hf", 0.4925, 0.7633, 0.3691], ["Hf", 0.6068, 0.3854, 0.6853], ["O", 0.2782, 0.2817, 0.3623], ["O", 0.7594, 0.0553, 0.4596], ["O", 0.6659, 0.918, 0.3283], ["Hf", 0.1649, 0.5869, 0.3272], ["O", 0.192, 0.7645, 0.6627], ["Tb", 0.0022, 0.5803, 0.464], ["Hf", 0.8306, 0.3642, 0.5823], ["Hf", 0.7393, 0.6095, 0.5633], ["O", 0.6196, 0.5573, 0.6538], ["Hf", 0.675, 0.6939, 0.7296], ["Hf", 0.7437, 0.9431, 0.5329], ["O", 0.6438, 0.8425, 0.895], ["O", 0.9924, 0.0013, 0.3608], ["O", 0.877, 0.0825, 0.8457], ["O", 0.4058, 0.6032, 0.4224], ["Hf", 0.0944, 0.0534, 0.4971], ["Hf", 0.6633, 0.1711, 0.4561], ["O", 0.3624, 0.6467, 0.3157], ["O", 0.1197, 0.4, 0.3616], ["O", 0.1217, 0.9631, 0.5676], ["O", 0.216, 0.0053, 0.457], ["Hf", 0.7938, 0.7111, 0.4376], ["O", 0.7916, 0.4419, 0.6547], ["Hf", 0.8074, 0.0919, 0.6708], ["O", 0.496, 0.0487, 0.2558], ["O", 0.2459, 0.6591, 0.8133], ["Hf", 0.2399, 0.3897, 0.4229], ["O", 0.5021, 0.2896, 0.6173], ["O", 0.4088, 0.8734, 0.7383], ["Hf", 0.9797, 0.2924, 0.2975], ["O", 0.6824, 0.9932, 0.6041], ["Hf", 0.0446, 0.549, 0.8156], ["O", 0.8091, 0.853, 0.7829], ["O", 0.2384, 0.3353, 0.8266], ["O", 0.9693, 0.2379, 0.7311], ["O", 0.3315, 0.0976, 0.3421], ["O", 0.6634, 0.1631, 0.6693], ["O", 0.6967, 0.4214, 0.547], ["O", 0.6296, 0.2835, 0.7563], ["O", 0.5532, 0.7275, 0.7936], ["Hf", 0.8231, 0.9871, 0.3911], ["Hf", 0.4078, 0.5162, 0.6438], ["Hf", 0.5546, 0.0793, 0.743], ["O", 0.4819, 0.4872, 0.5658], ["O", 0.7698, 0.8038, 0.5765], ["O", 0.5148, 0.6892, 0.6897], ["Hf", 0.2519, 0.9102, 0.7203], ["O", 0.1816, 0.7329, 0.5181], ["Hf", 0.6391, 0.0726, 0.3115], ["O", 0.8732, 0.5461, 0.8333], ["O", 0.9388, 0.4537, 0.3166], ["O", 0.0772, 0.2002, 0.2717], ["O", 0.361, 0.6216, 0.5895], ["Hf", 0.4712, 0.3133, 0.5276], ["O", 0.2718, 0.5247, 0.7089], ["H", 0.1439, 0.7206, 0.2387], ["H", 0.1879, 0.452, 0.2335], ["H", 0.7616, 0.2247, 0.2194], ["H", 0.1011, 0.9249, 0.2359], ["H", 0.5711, 0.7504, 0.8937], ["H", 0.6232, 0.1224, 0.8515], ["H", 0.7897, 0.2947, 0.8807], ["H", 0.2852, 0.4119, 0.851]]}, "definitions": "The barrier for holes is the channel's valence edge less the insulator's, and that for electrons is the insulator's conduction edge less the channel's. By our own rule, the glass's valence edge passes over one filled level for every 20 anions, which in oxides usually puts it 0.2 to 0.7 eV under the highest, and with nitrogen can put it further. Its conduction edge passes over up to as many empty levels that are spread over fewer than ten atoms.", "run_times": ["r²SCAN and HSE06 on the channel in our DFT code, 2 runs (3 to 12 atoms): 24 to 45 s each on 16 vCPUs (AMD EPYC, Intel Xeon).", "melt, quench and vibrations of the glass with PET-MAD, 6 runs (106 atoms): 984 to 2,112 s each on 4 vCPUs (AMD EPYC, Intel Xeon).", "r²SCAN relaxation of the glass in our DFT code, 6 runs (106 atoms): 110 to 734 s each on 16 vCPUs (AMD EPYC).", "levels of the glass in our DFT code, once with HSE06 and twice with dielectric-dependent PBE0, 6 runs (106 atoms): 487 to 1,004 s each on 16 vCPUs (AMD EPYC, Intel Xeon).", "melt and quench of the film with PET-MAD, 16 runs (130 atoms): 1,144 to 5,688 s each on 4 vCPUs (AMD EPYC, Intel Xeon).", "relaxation of the sheet on the film with PET-MAD and D3, 16 runs (166 atoms): 250 to 602 s each on 4 vCPUs (AMD EPYC, Intel Xeon).", "r²SCAN+rVV10 relaxation of the stack in our DFT code, 16 runs (166 atoms): 117 to 175 s each on 16 vCPUs (AMD EPYC, Intel Xeon)."]}